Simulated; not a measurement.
{"film": "amorphous In–Al oxide (In:Al = 2:1)", "defect": "an oxygen vacancy", "series": "Oxygen vacancies in amorphous In–Al oxide (In:Al = 2:1), from site to site", "method": "Plane-wave PAW DFT in our DFT code, at the one k-point (¼, ¼, ¼) and at the film's own fixed lattice. r²SCAN found the structures, with the middle of a smooth cutoff at 330 eV in the searches and then at 540 eV. HSE06, DD-PBE0 and HISS are single points at those structures, at 510 eV. DD-PBE0 has 1/ε∞ = 0.284 of exact exchange, by the film's calculated ε∞, and HISS is a double range-separated hybrid. An even number of electrons was relaxed without spin, and then tested for a lower magnetic state in r²SCAN, but in the hybrids only at saddles with a narrow gap. \"HSE06, relaxed\" is no single point, but has each structure converged again in HSE06. At each charge DFT relaxed starting structures about the site, and for a full shell that stayed there a learned potential proposed more. The lowest form at the site was taken, which needn't be the lowest in the cell. Where hops were searched, it then settled, step by step, into any lower minimum that it reaches with its electrons kept, either over less than 0.2 eV or, if that minimum is no hop away, by a way no higher than its lowest hop. Values are for the settled form unless they say otherwise. A vacancy lies at that O site of the perfect film which is left over when all O are matched to those by the least movement, so it can move while trapped electrons stay on some of the same metals. An ionised one often settles at another site, and its main level then includes that move. Annealing, which wasn't done, would let an ionised one find lower sites and the glass close up further about it, and so raise its levels. Where no other start held two electrons, some moved metals or an O by 1 to 3 Å to make room for them, and how fast such a form arises is unknown. A formation energy has the Fermi level at the conduction edge, counts O from ½O₂ and H from ½H₂ at rest, and has Kumagai and Oba's correction for a charge's images. A level (q/q′) is the Fermi level at which those charges tie. Levels are counted from the same method's conduction edge in the perfect cell, with its atoms at rest, so a negative one is in the gap and a positive one in the band. That edge is at Γ, from a 2×2×2 mesh. Electrons that spread over more than a quarter of the atoms are the band's, and give no value. Atoms' shares and charges, lengths and harmonic wavenumbers are r²SCAN's. A free energy adds the ideal gas and three modes for each atom that comes or goes, and no other change in the film's vibrations or edges. To see whether the glass itself had relaxed, each full shell's form was undone, with any missing O put back in the best of up to 25 holes. A form one hop away wasn't, and may include such a gain. It's the end of one of the lowest few hops, and others may end lower. A metal counts as bonded to O and to H within 2.65 and 2.45 Å for In and 2.35 and 2.2 Å for Al. A bond to O is broken or made if it passes that by 0.15 Å on both sides. Coordinates are in Å from the O, the vacant site, the H or the middle of two H.", "film's_making": "The film is modelled by 6 cubic and periodic cells of 150 atoms, with no surface and no hydrogen of their own. They're fully oxidised (In at +3, Al at +3), so no cation dopes them, and they have no carriers. A learned potential cooled each from a melt, at 30 K/ps from 1,900 to 700 K, at no pressure. Its cations began mixed at random, and cells so small can't show whether they would separate. r²SCAN relaxed the cells to zero pressure, though a cube keeps a shear stress, mostly of 1 to 2 GPa, and aged them: it put a vacancy (neutral, and +2) or a proton at each O, or a hydride beside each metal atom, relaxed, undid that and relaxed again, and kept forms that were over 0.04 eV lower with no O–O or metal–metal bond. A wider search can still find lower ones. A sputtered or ALD film isn't made so, and its structure may differ.", "known_errors": "A random sample of defects was repeated, across some tens of amorphous oxides of In or Sn with various other cations. At the same structures, 34 r²SCAN levels differed in VASP by 0.03 eV, and 70 formation energies by 0.05 (root mean squares; 2 and 4% of the gap). From each method's conduction edge, 136 levels lay on average 0.53 eV higher in r²SCAN than in the RPA with G₀W₀'s edge, and 0.38 higher in HSE06 (20 and 14% of G₀W₀'s gap). DD-PBE0's and HISS's differed from the RPA's by 2 and 4% of it (root mean squares), though their gaps are 19 and 23% wider. None of those was a one-electron level, or that of a hydroxyl's own search. The following tests are of the same methods in amorphous In–Ga–Zn oxides, and not in this film. At 34 sites r²SCAN's search was repeated with twice the effort and another seed. Of their 60 forms, 49 kept their energy within 0.05 eV. Seven came out lower, by up to 0.4 eV (about 30% of r²SCAN's gap), and four higher, by up to 0.75. Forms in five compositions were relaxed again in cells eight times as large, in r²SCAN at the lower cutoff and with no new search. Some bare vacancies then gave their electrons to the band, and fell by 0.4 to 1.5 eV (30% of r²SCAN's gap or more), so the small cell can hold forms that a film wouldn't. They were all three neutral ones whose filled level lay within 0.3 eV of the conduction edge, three of 13 from there to 0.7, and seven of nine at +1 within 0.6, but none of 13 deeper forms. With electrons kept at the defect, 39 levels moved by 0.05 eV (root mean square; 4% of that gap), and 81 formation energies by 0.06, but 20 others, in which more than five atoms move over 0.5 Å, by 0.18 (15%). Where the ionised vacancy barely stays at its site, how far it settles depends on the search. ", "lab_check": "Nothing that this method gives for defects in this film has been checked against measurements. Against six measured amorphous oxides with Sn or Mg, HSE06's gaps were on average 31% too narrow, and HISS's and DD-PBE0's 12 and 15% off (root mean squares). What follows is of the same method in oxides of In, Ga and Zn alone. We found no measured thermodynamic level or formation energy of this defect in an amorphous film, so those and their trends with composition are unchecked. In crystalline ZnO, each method makes the vacancy deep, with no stable +1 charge, as is observed. Its filled level's depth there was 32% (1.0 eV) less than its absorption peak's energy in HSE06, which misses our bar of 0.8 eV, and 9 to 11% less in DD-PBE0 and HISS. With no bar set, 53 neutral vacancies' filled levels in amorphous InGaZnO₄ were compared with the mean optical depths of states in two sorts of transistor, which were put down to vacancies only by comparison with DFT. On average HSE06's were 17 and 31% too shallow, DD-PBE0's 36 and 13% too deep, and HISS's within 15%. HSE06's gap of amorphous InGaZnO₄ is 21% under measured ones, and DD-PBE0's and HISS's are 8 to 9% over.", "cell": {"atoms": "In40 Al20 O90", "side_Å": 12.32, "film's_density_g/cm³": 5.73}, "site": "cell 4, site 117 (In3Al), an O that was chosen at random, apart from its cell's others", "that_O_in_the_perfect_film": {"its_metals_(and_how_many_O_each_has)": "Al at 1.90 Å (5 O), In at 2.17 Å (6 O), In at 2.18 Å (6 O), In at 2.21 Å (5 O)", "Bader_charge_e": -1.4, "electron's_potential_energy_over_the_mean_at_O_eV": 0.18, "atoms_within_3.5_Å_xyz": "O 0.00 0.00 0.00; Al 0.32 -1.81 -0.48; In 0.45 1.90 -0.96; In 0.17 -0.44 2.13; In -2.07 -0.12 -0.75; O -0.77 -2.11 1.06; O -0.96 -1.59 -1.81; O -1.67 2.00 -0.63; O 2.17 -0.33 1.69; O 1.91 -1.81 -1.18; O 0.94 0.84 -2.74; O -1.19 1.72 2.41; O 2.45 2.10 -0.29; O -3.25 -0.15 0.97"}, "cell's_gap_eV": {"r²SCAN": 1.62, "HSE06": 2.64, "DD-PBE0": 3.66, "HISS": 3.57, "HSE06, relaxed": 2.72}, "calculated_static_permittivity_in_the_correction": 13.7, "charges": [{"charge": "+2", "starting_structures": "26, of which 1 went to another place or bonding", "film's_change": {"furthest_move": "In by 1.13 Å", "move_over_0.5_Å": "2 In and 1 O", "bonds_broken": "4 In–O", "bonds_made": "4 In–O"}, "atoms_within_3.5_Å_xyz": "Al 0.38 -1.99 -0.41; In 0.37 1.99 -1.08; O -0.85 -1.47 -1.62; O -1.63 1.62 -0.75; O -0.57 -2.11 1.10; O 1.88 -1.57 -1.03; O 1.98 -0.48 1.74; In -2.53 -0.35 -1.05; O 0.98 0.83 -2.72; O 2.32 2.03 -0.31; In 0.37 -1.32 2.83; O -1.31 1.74 2.37; O -3.19 -0.24 0.89", "formation_energy_eV": {"r²SCAN": 2.47, "HSE06": 2.58, "DD-PBE0": 3.47, "HISS": 3.55, "HSE06, relaxed": 2.69}, "of_which_the_images'_correction_in_r²SCAN_eV": 0.36, "a_lower_form_one_hop_away": {"hop": "the vacancy moves", "barrier_in_r²SCAN_eV": 0.6, "formation_energy_eV": {"r²SCAN": 1.78, "HSE06": 2.13, "DD-PBE0": 3.05, "HISS": 3.23, "HSE06, relaxed": 2.29}}, "to_add_for_a_free_energy_eV": {"for its O, against 0.2 bar of O₂": {"100 °C": -0.4}}}, {"charge": "+1", "starting_structures": "1, of which 1 gave electrons to the conduction band", "no_form": "r²SCAN found none here, and the hybrids weren't tried."}, {"charge": "0", "starting_structures": "47, of which 38 gave electrons to the conduction band, 1 trapped their charge elsewhere in the film and 8 went to another place or bonding", "no_form": "r²SCAN found none here, and the hybrids weren't tried."}], "level_(+2/0)_from_the_conduction_edge_eV": "None was found: in r²SCAN no starting structure held further electrons at the defect while that stayed at its site, so there it's a shallow donor.", "note_on_the_runs": "A run of rough relaxations has up to four, with the time of all and the steps of the longest.", "run_times": ["rough r²SCAN relaxations of a search, in our DFT code, 30 runs (149 to 150 atoms): 76 to 2,024 s each on 4 vCPUs (AMD EPYC, AMD EPYC 9755, Intel Xeon).", "relaxations with a learned potential, and not DFT (149 atoms): 8 s on one shared H100.", "r²SCAN relaxation and single point, in our DFT code, 2 runs (149 to 150 atoms): 139 to 150 s each on 8 vCPUs (AMD EPYC).", "single points in HSE06, DD-PBE0, HISS, with the search for lower states, in our DFT code, 2 runs (149 to 150 atoms): 36 to 38 s each on one H100.", "HSE06 relaxation and single point, in our DFT code, 2 runs (149 to 150 atoms): 21 s each on one H100.", "the molecule O₂ in each method, in our DFT code (2 atoms): 44 s on one H200.", "r²SCAN force constants by finite differences, in our DFT code (150 atoms): 154 s on 8 vCPUs (AMD EPYC).", "single points in r²SCAN, HSE06, DD-PBE0, HISS, with the search for lower states, in our DFT code (150 atoms): 88 s on one H100.", "single points in HSE06, with the search for lower states, in our DFT code (150 atoms): 31 s on one H100."]}